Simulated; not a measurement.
{"formula": "CsMnIn2Cl5", "space_group": "I4/mcm", "property": "band gap", "method": {"name": "HSE06, without phonons or spin–orbit coupling", "program": "dft", "known_error": "We have no test on such magnets, and in our tests on 44 magnetic insulators of 3d metals HSE06 missed the measured gap by 0.7 eV on average."}, "notes": ["Excitations within a partly filled d shell can absorb light far below this gap.", "HSE06 with spin–orbit coupling isn't set up here for magnets.", "Spin–orbit coupling, which is left out, may change this gap.", "Coordinates of k are in the reciprocal axes of the conventional cell.", "The remaining notes are on the crystal's structure and ground state.", "r²SCAN+U+rVV10 can choose the wrong magnetic order, or give one to a crystal that really has none."], "values": {"band_gap_eV": 3.34, "gap_type": "direct", "valence_top_at": "zone-boundary point k = (0, 0, 1)", "conduction_bottom_at": "zone-boundary point k = (0, 0, 1)", "least_direct_gap_eV": 3.34, "band_gap_with_spin_orbit_eV": null, "sizes_of_the_largest_moments_within_atomic_spheres_μB": {"Mn": 4.32}}, "structure": {"cell": {"a": 8.435, "c": 14.776}, "sites": [["Cs", "4a", 0, 0, 0.25], ["Mn", "4b", 0, 0.5, 0.25], ["In", "8h", 0.1647, 0.6647, 0], ["Cl", "4c", 0, 0, 0], ["Cl", "16l", 0.1548, 0.6548, 0.3499]], "relaxed_in": "r²SCAN+U+rVV10 (U = 1.7 eV on Mn)", "starting_structure": "a calculated one from the Alexandria database"}, "ground_state": {"method": "r²SCAN+U+rVV10", "program": "dft", "energy_above_hull_meV_per_atom": 53, "band_gap_eV": 2.84, "magnetic_order": "antiferromagnetic"}, "run_times": {"this_property": ["HSE06 single point with band energies (18 atoms, 16 k-points, bands at 1 k-point, spin-polarised): 66 s on 16 vCPUs (Intel Xeon)."]}}